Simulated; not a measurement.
{"title": "Selective deposition: binding and first reactions of Co(CO)₃(NO) [tricarbonyl(nitrosyl)cobalt] on methylated amorphous SiO₂ (a model of SiOCH), with 2.8 Si–CH₃ and 1.4 OH per nm²", "notation": "A star marks what is bound to the surface. CO is carbonyl and NO is nitrosyl.", "series": [{"series": "Selective deposition: Co(CO)₃(NO) [tricarbonyl(nitrosyl)cobalt] on each surface", "what_changes": "the surface"}, {"series": "Selective deposition: each precursor on methylated amorphous SiO₂ (a model of SiOCH), with 2.8 Si–CH₃ and 1.4 OH per nm²", "what_changes": "the precursor"}], "method": {"slab": "The slab was cut from a glass that the learned potential PET-MAD-S 1.6 quenched from the melt, and that r²SCAN+rVV10 relaxed to zero stress. Its lower part is held, and the cut bonds there are capped with H or OH. That potential chose which silanols to condense, and CH₃ then took the place of four of the six OH that were left. One OH lies in the open, and the other is sheltered, on a Si that also bears a CH₃. r²SCAN+rVV10 relaxed that, and found none of a learned potential's annealed forms lower. For this record DFT relaxed all but the 34 held atoms of the slab's 109 (Si₂₉C₄H₂₀O₅₆), in a periodic cell of 12.05 by 12.04 Å at 91° (1.45 nm²) that is 30 Å high.", "dft": "Plane-wave PAW DFT in our DFT code, with a cutoff of 540 eV (around which the plane waves fade out), the Γ point alone, Gaussian smearing of 0.01 eV and a dipole correction. Each gas is one molecule in a box, at the same cutoff. Structures were converged on r²SCAN+rVV10's own forces, to 0.03 eV/Å unless a doubt says otherwise, by our optimiser, in which a learned potential only chooses the next point. Each energy is then a single point with a search for lower electronic states, magnetic ones included. The values in HSE06-D3(BJ), optB88-vdW, rev-vdW-DF2 and ωB97M-V are such single points on r²SCAN+rVV10's structures, and not those methods' own minima or saddles.", "search_for_poses": "Poses of the whole molecule were proposed by the learned potential PET-MAD-S 1.6.0 and another learned potential, from 240 starts and by brief heating. DFT relaxed 7 of the lowest. The bound state is the lowest that stayed whole, of those and of the reactions' own starts, and a lower one may exist.", "search_for_reactions": "The sorts of reaction were chosen by rule, from the molecule's groups and the face's sites. Each was searched with the potential PET-MAD (PET-MAD-S 1.6, learned from r²SCAN without spin), with D3(BJ) added, from many docked starts at a few sites of each kind and from the lowest poses, by climbing from half-made bonds and by driving them. A second search with a learned potential proposed further paths. DFT followed the likeliest paths of the likeliest sorts, going by their tops and by how firmly their products are held. A product is its own path's, and a lower one may lie at another site. A saddle has a negative curvature in DFT, and was followed down on both sides. No barrier was searched for between the gas, the bound state and a path's own start. A lower path, or another reaction altogether, may exist.", "warnings": "The optimiser's points go through the program's interface for dynamics, which can warn of a trajectory's energy whenever the search jumps to an unrelated structure. A real change of electronic state at a given structure shows against its single point, and is then listed as a doubt.", "states": "All of these are r²SCAN+rVV10's, unless a key names another method. An atom's number is its place in the cell, and a bonded neighbour is any atom within about 1.3 times the sum of the covalent radii, which at a saddle can be a mere contact. Energies count from the surface before the step, with any arriving gas far away. An imaginary wavenumber is from DFT's curvature along a direction that the optimiser's model gave, so its size is a lower limit. Atoms' moments are Hirshfeld's. A slab's gap and edges are those of the whole thin slab at its k-points, surface states and underside included, so they aren't the material's own. Where a molecule has no bound empty level, its LUMO is a state of its box. The dipole is the whole cell's, and is positive where its positive end is on top. Lists of vibrations hold the other atoms still, and so can give a smaller imaginary one. Positions are those of the molecule and the atoms that hold it, with the vacuum along +z."}, "known_errors": ["This method's transition states missed our check against measurements: r²SCAN+rVV10 put 18 of 19, mostly of small molecules on silicon and metals, lower against the gas than experiments do, and was off by 0.38 eV on average (76% of their mean size, or 3.7 decades in a rate at 250 °C), and rev-vdW-DF2 by 0.30 eV (59%). A second check judged r²SCAN+rVV10's mean errors by pass marks that we fixed beforehand. Its measurements are mostly of small molecules, and its desorptions mostly of weakly bound ones, near 200 K. The 55 free-energy barriers to desorption from metals were 22% off, mostly too high, which passes, but is no better than guessing one value for all (rev-vdW-DF2 was 30% off, mostly too low, and misses). Without Au and Ag r²SCAN+rVV10's error is 32%, which would miss. The 31 on bare oxides and graphite were 18% off, which passes (rev-vdW-DF2 was 29% off, and misses). The 20 prefactors of desorption were 1.5 decades off, mostly too high, which only just passes, but is no better than guessing one value for all. The 16 free-energy barriers to a first reaction on metals were 26% off, mostly too low, which misses (rev-vdW-DF2 was 26% off, mostly too low, and misses). The 14 free-energy barriers to a layer's decomposition on metals were 51% off, mostly too high, which misses, and is no better than guessing one value for all (rev-vdW-DF2 was 50% off, and misses). The worst was four times too high, in a perfect layer that left its fragments no free site, and 3 more layers gave no value. The 10 chances that a precursor reacts at a collision were 4.2 decades off, too high in 8, which misses, and is no better than guessing one value for all (rev-vdW-DF2 was 4.0 decades off, too high in 8, and misses). About half of those references are our estimates from the dose that saturates a face, whereas the calculation is for its best site. The 12 chances that H₂ or CH₄ reacts at a collision with a metal were 1.6 decades off, too high in 12, which passes (rev-vdW-DF2 was 1.0 decades off, too high in 10, and passes). The 43 full layers' densities were 27% off, which misses. On metals the outcome was right for 42 of 43 molecules that react on heating, and 18 of 27 that leave whole, which misses. Another 5 of its slowest cases hadn't ended. No rate was checked for a precursor of Mo, Ru or Hf, on a native oxide, or for any precursor on a layer.", "In r²SCAN+rVV10, 39 bound states moved by 0.02 eV on average (1% of the binding), and by 0.2 eV at most. The tops of 34 fastest reactions moved by 0.11 eV (11% of the barrier): four were lower by 0.1 to 0.5 eV, and three were higher, the worst by 0.8 and 1.2 eV. Once a slower reaction's top fell by 0.5 eV, which made it the fastest. Both searches share their potentials and their rules for sites, so they can miss the same path.", "Four cases with cobalt's spin, three of them on its oxide, were repeated in VASP as r²SCAN+rVV10 single points. Of their 14 energies, 12 agree within 0.03 eV (by 1% of their mean size, on average). The other two are 0.4 and 1.1 eV higher in VASP (32% and 24%), which kept another spin in the first, and probably another electronic state in the second. Two repeats on the metal didn't finish.", "Outside the rates, energies are electronic ones, extrapolated to no smearing, with no zero-point, thermal or entropy terms and no spin–orbit coupling. They hold for this slab and coverage, and the slab's size wasn't varied for this case.", "The face is one ideal slab, without steps, defects or impurities other than any that its description names, and it carries one such molecule in each cell.", "These are calculated steps on ideal slabs, and no forecast of whether or where a film grows, even where the methods agree. A rule that we built on such steps called 22 of 50 published cases of selective deposition rightly (44%), where always saying “no selectivity” gets 25.", "The SiOCH slab may not be in its lowest form. "], "doubts": ["This is one patch of 1.5 nm² of one glass, whose sites differ from each other and from other patches'. It has strained small rings, and hollows about 5 Å deep. Its methyls are all on top, where a real low-k film also has them inside, and often pores."], "binding": {"value": {"quantity": "adsorption energy, which is negative where it binds. With its sign turned it's the barrier to desorption, if none lies in the way of adsorption", "eV": {"r²SCAN+rVV10": -0.51, "HSE06-D3(BJ)": -0.57, "optB88-vdW": -0.63, "rev-vdW-DF2": -0.41, "ωB97M-V": -0.54}, "agreement": "The slab's 5 methods with dispersion agree on the sign, and span 0.22 eV, or 43% of r²SCAN+rVV10's value."}, "relaxed_poses_above_the_lowest_in_r²SCAN+rVV10_eV": "0.00, 0.00, 0.01, 0.01, 0.01, 0.01, 0.01. These are the relaxations' own energies, before any search for a lower magnetic state.", "held_by": "1 hydrogen bond between its N and the face's H", "shortest_distances_Å": {"its N to the face's H": 2.38}, "states": {"the surface alone": {"bonded_neighbours_Å": {"H107": "O106 0.96"}, "bader_charges_e": {"H107": 0.61}, "gap_eV": {"r²SCAN+rVV10": 6.29, "HSE06-D3(BJ)": 7.33}, "band_edges_from_the_vacuum_eV": {"r²SCAN+rVV10": {"highest_filled": -7.73, "lowest_empty": -1.43}, "HSE06-D3(BJ)": {"highest_filled": -8.57, "lowest_empty": -1.24}}, "dipole_e_Å": -0.13}, "the free molecule": {"bonded_neighbours_Å": {"Co110": "N117 1.64, C111 1.78, C115 1.78, C113 1.78", "N117": "O118 1.15, Co110 1.64"}, "bader_charges_e": {"Co110": 0.78, "N117": 0.13}, "homo_lumo_gap_eV": {"r²SCAN+rVV10": 3.35, "HSE06-D3(BJ)": 4.33}}, "the bound molecule": {"bonded_neighbours_Å": {"H107": "O106 0.96", "Co110": "N117 1.64, C115 1.78, C111 1.78, C113 1.79", "N117": "O118 1.15, Co110 1.64"}, "bader_charges_e": {"H107": 0.6, "Co110": 0.77, "N117": 0.12, "sum over the atoms from the gas": 0.02}, "gap_eV": {"r²SCAN+rVV10": 3.24, "HSE06-D3(BJ)": 4.23}, "dipole_e_Å": -0.18}}, "vibrations": {"method": "r²SCAN+rVV10, harmonic, with imaginary wavenumbers written as negative", "moving_atoms": "C3CoNO4", "zero_point_energy_less_the_reactants_eV": 0.02, "wavenumbers_per_cm": [2141, 2080, 2077, 1900, 664, 624, 619, 541, 534, 527, 502, 494, 451, 345, 328, 326, 110, 104, 92, 87, 78, 57, 52, 41, 35, 23, 15]}, "positions_Å": "O106 11.08 0.98 15.91; H107 12.05 0.99 15.92; Co110 14.55 0.75 17.07; C111 16.18 0.29 17.63; O112 17.21 -0.03 18.00; C113 15.04 1.76 15.67; O114 15.38 2.44 14.82; C115 14.01 2.01 18.21; O116 13.66 2.80 18.94; N117 13.54 -0.54 16.98; O118 12.83 -1.44 17.03"}, "notes_on_the_binding": ["In HSE06-D3(BJ) the atoms' moments differ much from r²SCAN+rVV10's in the free molecule and the bound molecule.", "In ωB97M-V the atoms' moments differ much from r²SCAN+rVV10's in the free molecule and the bound molecule."], "reactions": [{"sort": "loss of its CO to the gas", "equation": "Co(CO)₃(NO) → Co(CO)₂(NO)* + CO", "reacting_bonds": {"where_the_path's_search_began": "at an OH bonded to one Si", "bonds_to_form": ["Co110–O106"], "bonds_to_break": ["Co110–C113"]}, "outcome": "One saddle was found on the path.", "values": [{"quantity": "barrier, from the bound molecule to the highest saddle", "eV": {"r²SCAN+rVV10": 1.53, "HSE06-D3(BJ)": 1.43, "optB88-vdW": 1.43, "rev-vdW-DF2": 1.44, "ωB97M-V": 1.31}, "agreement": "The slab's 5 methods with dispersion span 0.22 eV, or 14% of r²SCAN+rVV10's value."}, {"quantity": "energy of the highest saddle, from the reactants apart", "eV": {"r²SCAN+rVV10": 1.02, "HSE06-D3(BJ)": 0.86, "optB88-vdW": 0.8, "rev-vdW-DF2": 1.03, "ωB97M-V": 0.76}, "agreement": "The slab's 5 methods with dispersion agree on the sign, and span 0.27 eV, or 26% of r²SCAN+rVV10's value."}, {"quantity": "reaction energy with all the products on the surface, from the reactants apart", "eV": {"r²SCAN+rVV10": 0.73, "HSE06-D3(BJ)": 0.41, "optB88-vdW": 0.47, "rev-vdW-DF2": 0.72, "ωB97M-V": 0.29}, "agreement": "The slab's 5 methods with dispersion agree on the sign, and span 0.44 eV, or 60% of r²SCAN+rVV10's value."}, {"quantity": "reaction energy with the by-product in the gas, from the reactants apart", "eV": {"r²SCAN+rVV10": 1.11, "HSE06-D3(BJ)": 0.84, "optB88-vdW": 0.93, "rev-vdW-DF2": 1.11, "ωB97M-V": 0.64}, "agreement": "The slab's 5 methods with dispersion agree on the sign, and span 0.47 eV, or 42% of r²SCAN+rVV10's value."}, {"quantity": "desorption energy of the by-product, which includes the surface's relaxation afterwards, with no barrier searched for", "eV": {"r²SCAN+rVV10": 0.38, "HSE06-D3(BJ)": 0.42, "optB88-vdW": 0.46, "rev-vdW-DF2": 0.39, "ωB97M-V": 0.35}, "agreement": "The slab's 5 methods with dispersion agree on the sign, and span 0.11 eV, or 29% of r²SCAN+rVV10's value."}], "notes": ["In HSE06-D3(BJ) the atoms' moments differ much from r²SCAN+rVV10's in the arriving gas, the path's start, the saddle, the path's end and the surface after the step.", "In ωB97M-V the atoms' moments differ much from r²SCAN+rVV10's in the arriving gas, the path's start, the saddle, the path's end and the surface after the step."], "states": [{"state": "the path's start", "is": "a minimum", "energy_eV": -0.41, "lengths_Å": {"Co110–O106": 3.99, "Co110–C113": 1.77}, "bonded_neighbours_Å": {"O106": "H107 0.96, Si71 1.62", "Co110": "N117 1.64, C113 1.77, C115 1.78, C111 1.78", "C113": "O114 1.14, Co110 1.77"}, "bader_charges_e": {"O106": -1.44, "Co110": 0.79, "C113": 1.02, "sum over the atoms from the gas": -0.01}, "gap_eV": {"r²SCAN+rVV10": 3.3, "HSE06-D3(BJ)": 4.28}, "dipole_e_Å": -0.16}, {"state": "the saddle", "is": "a saddle", "energy_eV": 1.02, "lengths_Å": {"Co110–O106": 2.32, "Co110–C113": 2.6}, "angles_deg": {"C113–Co110–O106": 71}, "imaginary_wavenumber_per_cm": 133, "bonded_neighbours_Å": {"O106": "H107 0.97, Si71 1.64", "Co110": "N117 1.64, C111 1.76, C115 1.76", "C113": "O114 1.13"}, "bader_charges_e": {"O106": -1.45, "Co110": 0.81, "C113": 1.11}, "gap_eV": {"r²SCAN+rVV10": 2.17, "HSE06-D3(BJ)": 3.21}, "dipole_e_Å": -0.5}, {"state": "the path's end", "is": "a minimum", "energy_eV": 0.73, "lengths_Å": {"Co110–O106": 2.09, "Co110–C113": 4.25}, "bonded_neighbours_Å": {"O106": "H107 0.97, Si71 1.64, Co110 2.09", "Co110": "N117 1.63, C111 1.76, C115 1.76, O106 2.09", "C113": "O114 1.12"}, "bader_charges_e": {"O106": -1.46, "Co110": 0.82, "C113": 1.2}, "gap_eV": {"r²SCAN+rVV10": 2.54, "HSE06-D3(BJ)": 3.58}, "dipole_e_Å": -0.7}, {"state": "the surface after the step", "is": "a minimum", "lengths_Å": {"Co110–O106": 2.12}, "bonded_neighbours_Å": {"O106": "H107 0.96, Si71 1.65, Co110 2.12", "Co110": "N117 1.63, C111 1.76, C115 1.76, O106 2.12"}, "bader_charges_e": {"O106": -1.42, "Co110": 0.81}, "gap_eV": {"r²SCAN+rVV10": 2.48, "HSE06-D3(BJ)": 3.5}, "band_edges_from_the_vacuum_eV": {"r²SCAN+rVV10": {"highest_filled": -5.73, "lowest_empty": -3.25}, "HSE06-D3(BJ)": {"highest_filled": -6.15, "lowest_empty": -2.65}}, "dipole_e_Å": -0.69}, {"state": "the leaving gas", "is": "a molecule of CO", "bonded_neighbours_Å": {"C113": "O114 1.13"}, "bader_charges_e": {"C113": 1.21}, "homo_lumo_gap_eV": {"r²SCAN+rVV10": 7.82, "HSE06-D3(BJ)": 9.19}}], "vibrations_at_its_top": {"method": "r²SCAN+rVV10, harmonic, with imaginary wavenumbers written as negative", "moving_atoms": "C3CoNO4", "zero_point_energy_less_the_reactants_eV": -0.05, "wavenumbers_per_cm": [2141, 2084, 2036, 1811, 674, 588, 582, 532, 529, 512, 368, 353, 309, 233, 207, 122, 105, 96, 90, 80, 80, 69, 45, 40, 34, 21, -127]}, "positions_Å": {"the saddle": "Si71 10.29 0.68 14.48; O106 11.13 0.82 15.88; H107 12.05 0.52 15.89; Co110 10.57 -0.53 17.69; C111 10.62 -2.28 17.61; O112 10.51 -3.42 17.75; C113 13.10 -0.82 17.17; O114 13.87 -1.40 17.75; C115 11.28 -0.10 19.24; O116 11.61 0.07 20.32; N117 8.98 -0.12 17.70; O118 7.88 -0.19 18.09", "the surface after the step": "Si71 10.29 0.69 14.46; O106 11.18 0.90 15.83; H107 12.12 1.09 15.74; Co110 10.67 -0.10 17.63; C111 10.27 -1.76 17.22; O112 9.97 -2.86 17.15; C115 12.23 -0.28 18.44; O116 13.16 -0.47 19.08; N117 9.53 0.63 18.52; O118 8.75 0.92 19.33"}}], "rates": {"about": "Rates are by transition-state theory, from each named method's energies on r²SCAN+rVV10's structures, with a value for each temperature. The spread is the range of the methods' logarithms. rev-vdW-DF2 and optB88-vdW are close kin, so their agreement shows little. Gases are ideal, with their translation, rigid rotation, symmetry number and spin. Calculated vibrations are r²SCAN+rVV10's harmonic ones, of the whole molecule and of the surface's light atoms that it engages. A small imaginary one counts as real, and any under 50 cm⁻¹ is raised to that. Every site is taken to cover 0.2 nm², to match the calculated one, to ignore its neighbours and to trap each molecule that strikes it while it's empty. Desorption follows from that by detailed balance. “At once” marks a constant over kT/h, about 10¹³ s⁻¹, where this theory fails and no spread is given. A reaction's rate is how fast an unreacted site is converted for good, if that were its only reaction. A product can fall back until its by-product leaves, or until a further step uses it up, which is assumed to take a second. Only the time that a site spends unreacted is counted, so a rate can exceed that step's. The rate includes the wait for a molecule, so it can't exceed the collisions, and methods that all reach that limit may still differ on the barrier. Tunnelling, other conformers and a weakly bound molecule's free gliding are left out, so the spread isn't the whole error. These are single steps on an ideal face, and not rates of growth.", "celsius": [150, 250, 350, 450], "gas_pressure_Pa": 10, "log10_collisions_with_a_site_per_second": [4.3, 4.2, 4.2, 4.2], "the_whole_molecule": {"vibrations": "calculated", "entropy_of_adsorption_J_per_mol_K_at_250_C_and_1_bar": -170, "desorption": {"log10_prefactor_per_second_at_250_C": 16.9, "arrhenius_activation_energy_eV_at_250_C": {"r²SCAN+rVV10": 0.4, "optB88-vdW": 0.52, "HSE06-D3(BJ)": 0.46, "ωB97M-V": 0.43}, "log10_rate_constant_per_second": {"r²SCAN+rVV10": [12.1, 13.0, "at once", "at once"], "rev-vdW-DF2": ["at once", "at once", "at once", "at once"], "optB88-vdW": [10.7, 11.9, 12.7, "at once"], "HSE06-D3(BJ)": [11.4, 12.5, "at once", "at once"], "ωB97M-V": [11.8, 12.8, "at once", "at once"]}}, "log10_share_of_sites_taken_if_it_did_not_react": {"r²SCAN+rVV10": [-7.8, -8.8, -9.4, -9.9], "rev-vdW-DF2": [-9.0, -9.8, -10.3, -10.6], "optB88-vdW": [-6.4, -7.6, -8.5, -9.0], "HSE06-D3(BJ)": [-7.1, -8.2, -9.0, -9.5], "ωB97M-V": [-7.5, -8.5, -9.2, -9.7], "spread": [2.6, 2.2, 1.8, 1.6]}}, "reactions": [{"equation": "Co(CO)₃(NO) → Co(CO)₂(NO)* + CO", "vibrations": "calculated", "over_its_transition_state_from_the_bound_molecule": {"log10_prefactor_per_second_at_250_C": 13.4, "arrhenius_activation_energy_eV_at_250_C": {"r²SCAN+rVV10": 1.51, "rev-vdW-DF2": 1.42, "optB88-vdW": 1.41, "HSE06-D3(BJ)": 1.41, "ωB97M-V": 1.28}, "log10_rate_constant_per_second": {"r²SCAN+rVV10": [-4.5, -1.1, 1.2, 2.9], "rev-vdW-DF2": [-3.4, -0.2, 2.0, 3.6], "optB88-vdW": [-3.3, -0.1, 2.1, 3.6], "HSE06-D3(BJ)": [-3.3, -0.1, 2.0, 3.6], "ωB97M-V": [-1.8, 1.1, 3.1, 4.5], "spread": [2.7, 2.2, 1.9, 1.6]}}, "log10_reverse_rate_constant_per_second": {"r²SCAN+rVV10": [8.7, 9.4, 9.8, 10.2], "rev-vdW-DF2": [8.6, 9.3, 9.7, 10.1], "optB88-vdW": [8.3, 9.1, 9.6, 9.9], "HSE06-D3(BJ)": [6.9, 7.9, 8.6, 9.1], "ωB97M-V": [6.6, 7.7, 8.4, 8.9], "spread": [2.1, 1.7, 1.4, 1.3]}, "desorption_of_its_by_product": {"log10_prefactor_per_second_at_250_C": 14.7, "arrhenius_activation_energy_eV_at_250_C": {"r²SCAN+rVV10": 0.29, "rev-vdW-DF2": 0.29, "optB88-vdW": 0.37, "HSE06-D3(BJ)": 0.33, "ωB97M-V": 0.26}, "log10_rate_constant_per_second": {"r²SCAN+rVV10": [11.2, 11.9, 12.3, 12.6], "rev-vdW-DF2": [11.2, 11.9, 12.3, 12.6], "optB88-vdW": [10.2, 11.1, 11.7, 12.1], "HSE06-D3(BJ)": [10.7, 11.5, 12.0, 12.3], "ωB97M-V": [11.6, 12.2, 12.6, 12.9], "spread": [1.4, 1.1, 0.9, 0.8]}}, "log10_chance_that_a_colliding_molecule_reacts_before_it_leaves": {"r²SCAN+rVV10": [-16.6, -14.1, -12.4, -11.1], "rev-vdW-DF2": [-16.8, -14.2, -12.5, -11.2], "optB88-vdW": [-14.0, -12.0, -10.6, -9.6], "HSE06-D3(BJ)": [-14.7, -12.6, -11.1, -10.0], "ωB97M-V": [-13.6, -11.7, -10.3, -9.3], "spread": [3.2, 2.5, 2.2, 1.9]}, "log10_rate_per_site_per_second": {"r²SCAN+rVV10": [-12.3, -9.9, -8.2, -7.0], "rev-vdW-DF2": [-12.5, -10.0, -8.3, -7.0], "optB88-vdW": [-9.7, -7.8, -6.4, -5.4], "HSE06-D3(BJ)": [-10.5, -8.4, -6.9, -5.9], "ωB97M-V": [-9.3, -7.4, -6.1, -5.2], "spread": [3.2, 2.6, 2.2, 1.8]}}]}, "run_times": ["placing of the adsorbate's starts, by geometry alone: 3 s on 4 vCPUs (AMD EPYC).", "relaxations with a learned potential, and not DFT, 2 runs (118 atoms): 1 to 31 s each on one shared H100.", "anneals by molecular dynamics, and relaxations with a learned potential, and not DFT, 2 runs (116 to 118 atoms): 28 to 51 s each on one shared H100.", "search for poses with the learned potential PET-MAD-S 1.6.0 and D3 (118 atoms): 1,796 s on 16 vCPUs (AMD EPYC).", "r²SCAN+rVV10 relaxation in our DFT code, with the learned potential PET-MAD choosing the steps, 13 runs (109 to 118 atoms): 37 to 724 s each on 16 vCPUs (AMD EPYC, Intel Xeon).", "r²SCAN+rVV10 single point in our DFT code, with a search for lower electronic states, 9 runs (109 to 118 atoms): 43 to 222 s each on 16 vCPUs (AMD EPYC).", "r²SCAN+rVV10 relaxation of a molecule in our DFT code, with the learned potential PET-MAD choosing the steps, 2 runs (2 to 9 atoms): 42 to 257 s each on 8 vCPUs (Intel Xeon).", "r²SCAN+rVV10 single point of a molecule in our DFT code, with a search for lower electronic states, 2 runs (2 to 9 atoms): 21 to 54 s each on 8 vCPUs (AMD EPYC).", "search for the step's paths with the learned potential PET-MAD and D3(BJ) (118 atoms): 4,531 s on 16 vCPUs (Intel Xeon).", "first guesses at the step's saddles with the learned potential PET-MAD and D3(BJ) (118 atoms): 410 s on 16 vCPUs (AMD EPYC).", "searches for saddles and their ends with a learned potential, and not DFT, 3 runs (118 atoms): 52 to 267 s each on one shared H100.", "turning groups about their bonds, with no energies: 4 s on 4 vCPUs (AMD EPYC).", "checks of the proposed structures with the learned potential PET-MAD and D3(BJ) (118 atoms): 213 s on 8 vCPUs (AMD EPYC).", "r²SCAN+rVV10 search for saddles and their ends in our DFT code, with the learned potential PET-MAD choosing the steps (118 atoms): 3,413 s on 32 vCPUs (Intel Xeon).", "rev-vdW-DF2 single point of a molecule in our DFT code, with a search for lower electronic states, 2 runs (2 to 9 atoms): 13 to 37 s each on 8 vCPUs (AMD EPYC).", "optB88-vdW single point of a molecule in our DFT code, with a search for lower electronic states, 2 runs (2 to 9 atoms): 13 to 37 s each on 8 vCPUs (AMD EPYC).", "HSE06-D3(BJ) single point of a molecule in our DFT code, with a search for lower electronic states (9 atoms): 78 s on 16 vCPUs (AMD EPYC).", "ωB97M-V single point of a molecule in our DFT code, with a search for lower electronic states (9 atoms): 125 s on 16 vCPUs (AMD EPYC).", "HSE06-D3(BJ) single point of a molecule in our DFT code, with a search for lower electronic states (2 atoms): 14 s on 8 vCPUs (AMD EPYC).", "ωB97M-V single point of a molecule in our DFT code, with a search for lower electronic states (2 atoms): 24 s on 8 vCPUs (AMD EPYC).", "rev-vdW-DF2 single point in our DFT code, with a search for lower electronic states, 2 runs (109 to 118 atoms): 36 to 53 s each on 16 vCPUs (AMD EPYC).", "optB88-vdW single point in our DFT code, with a search for lower electronic states, 2 runs (109 to 118 atoms): 33 to 233 s each on 16 vCPUs (AMD EPYC, Intel Xeon).", "HSE06-D3(BJ) single point in our DFT code, with a search for lower electronic states (109 atoms): 15 s on one H200.", "ωB97M-V single point in our DFT code, with a search for lower electronic states (109 atoms): 31 s on one H200.", "rev-vdW-DF2 single points on 4 structures in our DFT code, with a search for lower electronic states (118 atoms): 569 s on 16 vCPUs (Intel Xeon).", "optB88-vdW single points on 4 structures in our DFT code, with a search for lower electronic states (118 atoms): 314 s on 16 vCPUs (AMD EPYC).", "HSE06-D3(BJ) single points on 4 structures in our DFT code, with a search for lower electronic states (118 atoms): 3,004 s on 16 vCPUs (Intel Xeon).", "a run of our DFT code that needed more memory (118 atoms): 6,111 s on 16 vCPUs (Intel Xeon).", "ωB97M-V single points on 4 structures in our DFT code, with a search for lower electronic states (118 atoms): 2,925 s on 32 vCPUs (AMD EPYC).", "r²SCAN+rVV10 force constants by finite differences in our DFT code, 5 runs (109 to 118 atoms): 136 to 1,377 s each on 16 vCPUs (AMD EPYC, Intel Xeon).", "r²SCAN+rVV10 force constants by finite differences in our DFT code, 2 runs (2 to 9 atoms): 39 to 260 s each on 8 vCPUs (AMD EPYC, Intel Xeon).", "HSE06-D3(BJ) single point in our DFT code, with a search for lower electronic states (118 atoms): 1,000 s on 16 vCPUs (Intel Xeon).", "ωB97M-V single point in our DFT code, with a search for lower electronic states (118 atoms): 1,294 s on 16 vCPUs (AMD EPYC)."]}